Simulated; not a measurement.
{"formula": "Ta3S5", "space_group": "P1", "property": "vacancy", "of": {"defect": "Ta vacancy", "charge": 0}, "method": {"name": "r²SCAN supercell, relaxed in a fixed cell", "program": "dft", "known_error": "In 25 pure metals the vacancy's energy was 0.3 eV from the measured one on average and up to 1.1 eV off; no alloy or metallic compound was checked, and of magnetic compounds only two oxides, whose O vacancies were 0.3 and 0.9 eV too high."}, "notes": ["An element's sites are numbered in the order in which the structure lists them.", "The values leave out spin–orbit coupling."], "caution": "The crystal's structure or ground state is in some doubt; see the notes after the results.", "values": {"formation_energy_with_its_atom_put_in_its_element_eV": null, "element_as": null, "change_of_net_moment_muB": null}, "structure": {"cell": {"a": 5.796, "b": 7.132, "c": 7.891, "alpha": 108.34, "beta": 97.19, "gamma": 105.59}, "sites": [["Ta", "1a", 0, 0, 0], ["Ta", "1a", 0.0739, 0.3143, 0.78], ["Ta", "1a", 0.1974, 0.3949, 0.3997], ["Ta", "1a", 0.4051, 0.7927, 0.7963], ["Ta", "1a", 0.5998, 0.1948, 0.1924], ["Ta", "1a", 0.8027, 0.5905, 0.5953], ["S", "1a", 0.0356, 0.6508, 0.91], ["S", "1a", 0.1034, 0.9507, 0.6907], ["S", "1a", 0.2348, 0.0425, 0.2973], ["S", "1a", 0.303, 0.3566, 0.093], ["S", "1a", 0.451, 0.4371, 0.7016], ["S", "1a", 0.5007, 0.7469, 0.4939], ["S", "1a", 0.6341, 0.8428, 0.0991], ["S", "1a", 0.7022, 0.1538, 0.8893], ["S", "1a", 0.8192, 0.2231, 0.4875], ["S", "1a", 0.9029, 0.5516, 0.2956]], "relaxed_in": "r²SCAN", "starting_structure": "a guess, made by putting other elements into another crystal's structure, and relaxing or resizing it with learned potentials"}, "ground_state": {"method": "r²SCAN", "program": "dft", "energy_above_hull_meV_per_atom": 0, "magnetic_order": "none"}, "notes_on_the_results": {"notes": ["Its energy isn't settled. It seems to shift the Fermi level of so small a supercell, which can make its energy far too high. In a supercell of 64 atoms that repeats every 10.3 Å, the calculation gave 1.14 eV for the vacancy on Ta2, against bcc Ta (space group Im-3m). A lone vacancy's energy in this crystal may be very different, so nothing here counts as a value. A learned potential (PET-OMat) gave DFT its first guess.", "The remaining notes are on the crystal's structure and ground state.", "The ground state's bands, in r²SCAN, touch or overlap only slightly, and that functional can close a real gap."]}, "run_times": {"this_property": ["The learned potential PET-OMat, relaxations of a supercell with a vacancy (63 atoms, 6 defect positions): 58 s on 16 vCPUs (AMD EPYC).", "r²SCAN relaxation in a fixed cell, 2 runs (18 k-points): 56 s (63 atoms, 6 steps) and 65 s (64 atoms, 5 steps) on 16 vCPUs (AMD EPYC).", "r²SCAN single point, 6 runs: from 9 s (16 atoms, 72 k-points) to 3.7 min (63 atoms, 140 k-points) on 16 vCPUs (AMD EPYC), summing to 7.5 min.", "Together these used 2.8 vCPU-hours.", "Its runs, timed or not, include those on the perfect crystal, but not any shared ones behind its element's energy."]}}